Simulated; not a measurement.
{"formula": "MnAl0.25Ir0.75", "space_group": "P4/mmm", "property": "random alloy", "of": {"alloy": "MnAl1-xIrx", "x": 0.75}, "method": {"name": "r²SCAN on a special quasirandom cell of 64 atoms, at 0 K and without the entropy of mixing", "program": "The DFT code, and icet 4.0 for the arrangement", "known_error": "We have no test on such alloys, and in our tests on eight alloys of two metals, the mixing energy missed the measured or fitted one by 17 meV per atom on average, and by 48 in Cu–Au."}, "notes": ["The cell's spins were started in the antiferromagnetic order that was found for MnIr. No other start was tried, so a lower state may exist, and a real alloy's spins may be disordered. The mixing energy is taken from each end member's own lowest state, which for MnAl is antiferromagnetic.", "In our tests on metals, r²SCAN made strong magnets' moments 14% too large on average, and gave moments to many that have no magnetic order, which can also shift a mixing energy.", "The distances are means over each shared site's 12 nearest atoms.", "The formation energy is relative to antiferromagnetic δ-Mn (lower in r²SCAN than its usual form), fcc Al and fcc Ir."], "structure": {"cell": {"a": 2.73, "c": 3.7}, "sites": [["Mn", "1a", 0, 0, 0], [{"Al": 0.25, "Ir": 0.75}, "1d", 0.5, 0.5, 0.5]], "relaxed_in": "r²SCAN", "starting_structure": "one between the relaxed MnAl and MnIr, both begun in the structure of MnAl, which is a calculated one from the Materials Project"}, "values": {"mixing_energy_meV_per_atom": -70.0, "interaction_parameter_eV_per_shared_site": -0.747, "formation_energy_eV_per_atom": -0.504, "net_spin_moment_μB_per_atom": 0.0, "mean_sizes_of_spin_moments_in_atomic_spheres_μB": {"Mn": 3.56}, "density_g_per_cm3": 12.39, "volume_Å3_per_atom": 13.79, "volume_above_vegards_law_percent": 1.1, "mean_nearest_neighbour_distances_Å": {"Mn–Al": 2.7, "Mn–Ir": 2.67, "Al–Al": 2.88, "Al–Ir": 2.67, "Ir–Ir": 2.76}}, "ground_state": {"method": "r²SCAN", "program": "dft", "energy_above_hull_meV_per_atom": 65}, "notes_on_the_results": {"notes": ["Among measured and predicted phases the hull is of Mn2Ir (Cmcm), MnIr6Al5 (Cmmm) and Mn3Ir (Pm-3m), and lies 135 meV per atom below the end members in this structure, from which the mixing energy is taken.", "The mixing energy takes the end members on the cell's own k-points, and would be −70.1 meV per atom with them on their usual meshes. In our tests on small cells of metals, the k-points left errors of up to 4 meV per atom in the mixing energy.", "The structure is the supercell's average, in MnAl's symmetry, and the atoms lie up to 0.13 Å from its sites. A learned potential took the relaxation's first steps, and DFT finished it."]}, "run_times": {"this_property": ["r²SCAN single point, 12 runs: from 3 s (2 atoms, 2,592 k-points, light settings) to 16 s (8 atoms, 648 k-points, spin-polarised, light settings) on 4 vCPUs, summing to 87 s.", "r²SCAN relaxation, 6 runs (spin-polarised): from 5 s (4 atoms, 9×9×9 k-mesh, 4 steps) to 25 s (4 atoms, 800 k-points, 13 steps) on 4 vCPUs, summing to 86 s.", "r²SCAN single point (4 atoms, 1,600 k-points, spin-polarised, light settings): 16 s on 4 vCPUs (Intel Xeon Platinum 8175M).", "r²SCAN single point with band energies (4 atoms, 3,888 k-points, bands at 355 k-points, spin-polarised): 25 s on 4 vCPUs (Intel Xeon 6975P-C).", "The learned potential PET-OMat, first guess at the structure, which DFT may not use (2 atoms): 12 s on 4 vCPUs (Intel Xeon).", "r²SCAN single point, 27 runs (spin-polarised): from 5 s (2 atoms, 360 k-points) to 22 s (4 atoms, 2,000 k-points) on 4 vCPUs (AMD EPYC), summing to 4.1 min.", "r²SCAN single point, 2 runs (spin-polarised): 18 s (8 atoms, 800 k-points, light settings) and 4.6 min (64 atoms, 5×5×5 k-mesh) on 16 vCPUs (AMD EPYC).", "r²SCAN relaxation, 9 runs (spin-polarised): from 4 s (2 atoms, 1,152 k-points, 2 steps) to 29 s (2 atoms, 3,380 k-points, 10 steps) on 4 vCPUs (AMD EPYC), summing to 2.3 min.", "r²SCAN relaxation, 8 runs (spin-polarised): from 9 s (4 atoms, 3,744 k-points, 5 steps) to 4.6 min (64 atoms, 48 k-points, 6 steps) on 16 vCPUs (AMD EPYC), summing to 6.3 min.", "r²SCAN single point with band energies (4 atoms, 3,744 k-points, bands at 354 k-points, spin-polarised): 10 s on 16 vCPUs (AMD EPYC).", "The learned potential PET-OMat, relaxations of the shaken end members, with the choice of their supercell (64 atoms): 16 s on 4 vCPUs (Intel Xeon).", "icet and the learned potential PET-OMat, search for a special quasirandom structure, and its relaxation to start DFT from (64 atoms): 19 s on 4 vCPUs (Intel Xeon).", "Together these used 3.8 vCPU-hours.", "Its runs, timed or not, include those on its pure end members."]}}